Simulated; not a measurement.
{"formula": "Ni2HfSn", "space_group": "Fm-3m", "property": "relaxed structure and ground state", "method": {"name": "BLYP", "program": "dft", "in_general": "The crystal is relaxed with density functional theory in a plane-wave PAW code, using BLYP, a GGA functional, with spin. DFT starts from a learned potential's guess (PET-MAD or PET-OMat) where that lies near the starting structure, and from the starting structure too where the guess goes far. A few collinear magnetic orders are tried wherever a moment survives, and the relaxation keeps the starting symmetry unless such an order lowers it. All this is at 0 K, for perfectly ordered crystals, without zero-point energy, spin–orbit coupling, a Hubbard U or long-range dispersion forces."}, "structure": {"cell": {"a": 6.382}, "sites": [["Ni", "8c", 0.25, 0.25, 0.25], ["Hf", "4a", 0, 0, 0], ["Sn", "4b", 0.5, 0.5, 0.5]], "relaxed_in": "BLYP", "starting_structure": "a measured one from the Crystallography Open Database", "before_relaxation": {"space_group": "Fm-3m", "cell": {"a": 6.24}, "sites": [["Ni", "8c", 0.25, 0.25, 0.25], ["Hf", "4a", 0, 0, 0], ["Sn", "4b", 0.5, 0.5, 0.5]]}}, "values": {"volume_Å3_per_atom": 16.24, "density_g_per_cm3": 10.6, "formation_energy_eV_per_atom": -0.35, "band_gap_eV": 0.0, "magnetic_order": "none"}, "measured": ["Measured at an unlisted temperature: a = 6.240 Å (Journal of Magnetism and Magnetic Materials 30, 374, 1983; COD 1523151). The relaxed volume is 7.0% larger."], "notes_on_the_results": {"notes": ["Relaxed Ni₂HfSn: space group Fm-3m, 4 atoms in the primitive cell, 16.24 Å³ per atom, 10.60 g/cm³", "Neighbours: Ni has 4 Sn at 2.76 Å, 4 Hf at 2.76 Å and 6 Ni at 3.19 Å. Hf has 8 Ni at 2.76 Å and 6 Sn at 3.19 Å. Sn has 8 Ni at 2.76 Å and 6 Hf at 3.19 Å.", "Formation energy: −0.350 eV per atom, from ferromagnetic fcc Ni (space group Fm-3m), hcp Hf (space group P6_3/mmc) and grey Sn (space group Fd-3m).", "Magnetism: no moments. No lower state came from starting with parallel spins.", "Band gap (BLYP): none, so it is a metal. The density of states at the Fermi level, averaged over about 0.1 eV, is 0.53 per eV per atom."]}, "run_times": {"this_calculation": ["BLYP single point, 4 runs (4 atoms): from 3 s (5×5×5 k-mesh, spin-polarised) to 7 s (8×8×8 k-mesh, spin-polarised, light settings) on 4 vCPUs (Intel Xeon), summing to 20 s.", "BLYP relaxation, 2 runs (4 atoms): 5 s (9×9×9 k-mesh, 5 steps) and 11 s (15×15×15 k-mesh, 4 steps) on 4 vCPUs (Intel Xeon).", "BLYP single point with band energies (4 atoms, 9×9×9 k-mesh, bands at 132 k-points): 6 s on 4 vCPUs (Intel Xeon).", "Together these used 2.8 vCPU-minutes."]}}